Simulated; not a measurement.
{"formula": "LiNpS2", "space_group": "I4_1/amd", "property": "effective masses", "method": {"name": "r²SCAN without spin–orbit coupling or phonons, as the bare bands' conductivity masses, averaged over each edge's carriers at 300 K", "program": "The DFT code and BoltzTraP2 26.3.1", "known_error": "We have no test on magnets or on f bands, whose masses depend strongly on the functional."}, "notes": ["A carrier's mass is the harmonic mean over directions.", "The distance to the next band is the least at one k-point, among the states within 0.1 eV of the edge.", "The masses are averaged over magnetic domains.", "A density-of-states mass is that of one band with both spins which would hold as many carriers.", "The moments are held in their order, which a real crystal may have lost at 300 K. Another order, even of nearly the same energy, can halve or double a heavy mass.", "In reality an actinide's 5f bands are much changed by spin–orbit coupling and by correlation, which are left out, so the figures for any edge that is made of them are only a rough guide.", "Coordinates of k are in the reciprocal axes of the conventional cell.", "The remaining notes are on the crystal's structure and ground state.", "A partly filled 5f shell has several states in r²SCAN, and a calculation can end in one that is up to 0.1 eV per atom above the lowest, with another gap and another ranking of the magnetic orders.", "The ground state's moments on neptunium are the spins alone, without the orbital moments that spin–orbit coupling brings. The real moments on neptunium, and their order, may be quite different, or they may vanish.", "r²SCAN puts the filled 5f levels of neptunium too high and the empty ones too low, so the real gap may be much wider than r²SCAN's.", "With spin–orbit coupling a gap in r²SCAN is usually too narrow, so it needn't be nearer the real one than the gap without.", "r²SCAN can choose the wrong magnetic order, or give one to a crystal that really has none."], "caution": "Some of these results are doubtful; see the notes after them.", "values": {"electron_mass_mₑ": 0.65, "electron_masses_by_direction_mₑ": {"in the ab plane": 0.54, "along c": 1.0}, "electron_density_of_states_mass_mₑ": 0.81, "effective_density_of_conduction_states_at_300_K_per_cm3": 1.8e+19, "conduction_bottom_at": "near k = (0, 0, 0.89)", "distance_to_the_next_conduction_band_of_its_spin_eV": 0.0, "distance_to_the_conduction_bottom_of_the_other_spin_eV": 0.52, "hole_mass_mₑ": 1.6, "hole_masses_by_direction_mₑ": {"in the ab plane": 1.4, "along c": 1.9}, "hole_density_of_states_mass_mₑ": 1.1, "effective_density_of_valence_states_at_300_K_per_cm3": 3e+19, "valence_top_at": "Γ", "distance_to_the_next_valence_band_of_its_spin_eV": 0.0, "distance_to_the_valence_top_of_the_other_spin_eV": 2.17}, "structure": {"origin_choice": 2, "cell": {"a": 5.575, "c": 11.41}, "sites": [["Li", "4a", 0, 0.75, 0.125], ["Np", "4b", 0, 0.25, 0.375], ["S", "8e", 0, 0.25, 0.1292]], "relaxed_in": "r²SCAN", "starting_structure": "a calculated one from the Alexandria database"}, "ground_state": {"method": "r²SCAN", "program": "dft", "energy_above_hull_meV_per_atom": 36, "magnetic_order": "ferromagnetic", "kind_of_order_is_decided_in_this_method": false}, "notes_on_the_results": {"notes": ["Spin–orbit coupling, which is left out, takes much of r²SCAN's gap, so the real masses may be far from these, and even several times lighter.", "The gap of these bands, 0.25 eV, is well under HSE06's, 0.95, so their edges may be other states than the real ones, or have other shapes.", "The remaining notes are on the crystal's structure and ground state.", "A distortion to a lower symmetry strains the crystal by up to 0.4%, which is averaged out in the structure that is given."]}, "run_times": {"this_property": ["r²SCAN single point with band energies, 5 runs (8 atoms, 200 k-points, spin-polarised): from 21 s (bands at 320 k-points) to 66 s (bands at 249 k-points) on 16 vCPUs, summing to 3.8 min.", "r²SCAN single point with band energies (8 atoms, 200 k-points, bands at 1 k-point, spin-polarised): 2.5 min on 4 vCPUs (Intel Xeon).", "BoltzTraP2, band interpolation and Boltzmann transport (8 atoms, 7 bands, 588 irreducible k-points): 8 s on 4 vCPUs (AMD EPYC).", "Together these used 71 vCPU-minutes."]}}